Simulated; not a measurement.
{"formula": "Sr2MgMoO6", "space_group": "I4/m", "property": "point defect", "of": {"defect": "La on Sr's site"}, "method": {"name": "HSE06 supercell at one k-point, with the atoms held where r²SCAN left them after a search in PBEsol, and corrected for its size", "program": "VASP 6.6.1, with our DFT code for the band gap and the permittivities, and pydefect 0.10.1 for the correction", "known_error": "Twenty donors' levels were 0.13 eV from measured ones on average, but the eight deeper than 0.1 eV were 0.3 off and the worst 1.2."}, "notes": ["Charges from +1 to −1 were calculated, in a supercell of 60 atoms whose images lie 9.6 Å apart. There, at one mean-value k-point, away from Γ, VASP relaxed ten defect structures with PBEsol, and then, with r²SCAN, the best at each charge that the defect held. A relaxation stops, often at its first step in the second functional, once it is predicted to gain under 4 meV more in the first or 8 meV in the second, and that gain is counted. One that runs out of steps may have up to 50 meV left. The size correction (after Kumagai and Oba) uses a static permittivity of 21 to 25 by axis.", "Only the nearest neighbours are listed, so longer bonds may be left out.", "In such a compound of Mo, HSE06's gap may be too wide as well as too narrow, and the levels' depths err with it.", "The remaining notes are on the crystal's structure and ground state.", "A measured crystal that otherwise matches it is reported with a distortion to a lower symmetry, which the calculated one lacks.", "The gap in r²SCAN is typically 20 to 30% too narrow, by our tests."], "caution": "Some of these results are doubtful; see the notes after them.", "values": {"host_band_gap_eV": 3.54, "stable_charges": [1, 0], "further_charges_may_be_stable": true, "transition_levels": [{"charges": "+1/0", "above_valence_band_eV": null, "below_conduction_band_eV": null}]}, "structure": {"cell": {"a": 5.559, "c": 7.96}, "sites": [["Sr", "4d", 0, 0.5, 0.25], ["Mg", "2a", 0, 0, 0], ["Mo", "2b", 0, 0, 0.5], ["O", "4e", 0, 0, 0.259], ["O", "8h", 0.2239, 0.2946, 0]], "relaxed_in": "r²SCAN", "starting_structure": "a calculated one from the Materials Project"}, "ground_state": {"method": "r²SCAN", "program": "our DFT code", "energy_above_hull_meV_per_atom": 0, "magnetic_order": "none"}, "notes_on_the_results": {"notes": ["VASP then ran HSE06 on two of the defect's structures and on the perfect cell, with the atoms held. Those are the states that were stable in r²SCAN or might become so, with any other spin that lay lowest in PBEsol but that neither of the two could hold, and the hybrid hasn't tested any other charge. The valence-band top is the perfect cell's highest level, moved by r²SCAN's step from its k-point to the true top, and the gap of 3.5 eV is HSE06's by our DFT code.", "As the Fermi level rises through the gap, the defect's charge goes from +1 to 0. (+1/0) isn't settled: at a charge of 0, the study in r²SCAN, with self-interaction taken out, traps its electron, and the hybrid binds it less than that study does, and by under 0.6 eV if at all, on a structure from that study. It isn't known whether the defect can turn negative.", "Counting from the valence-band top, the study from r²SCAN's energies, in the same gap, has (+1/0) at 3.02 eV. That study's energy at a charge of 0 isn't plain r²SCAN's, whose self-interaction tends to spread a carrier. The trapped electron's energy is taken from its orbital, as calculated in the same structure without that carrier.", "At a charge of +1, it has 12 O at 2.51 to 3.02 Å, where Sr had 12 O at 2.61 to 3.00 Å.", "With self-interaction taken out, the study in r²SCAN traps an electron 0.52 eV from the conduction-band bottom, at a charge of 0. Methods can differ by half an eV or more on such a carrier, even on one structure.", "Where La has a partly filled d or f shell, its levels are less sure, since its structures and spins come from semilocal functionals, and a hybrid too can misplace such a shell. At a charge of −1 the extra electrons spread widely from each of the search's usual starting structures that settled in PBEsol, whose conduction band lies too low. So four distorted starting structures were relaxed again at a k-point where that band lies 0.07 eV higher. None gave a settled structure with those electrons localised in the gap. A DX centre isn't ruled out.", "These further numbers aren't settled. A state at a charge of 0 isn't counted, since a carrier is bound less than in r²SCAN with its self-interaction taken out. If it is counted, then by HSE06's own states, at +1 and 0, (+1/0) lies 0.28 eV below the conduction-band bottom.", "No starting structure put a second electron into the first one's distortion, so a state with two may lie lower than any here, which would deepen its level or add one."]}, "run_times": {"this_property": ["Our DFT code, r²SCAN single point (10 atoms, 4×4×4 k-mesh): 7 s on 4 vCPUs (AMD EPYC).", "Our DFT code, HSE06 single point with band energies (10 atoms, 4×4×4 k-mesh, bands at 3 k-points): 27 s on 16 vCPUs (AMD EPYC).", "Our DFT code, r²SCAN single point with band energies (10 atoms, 6×6×6 k-mesh, bands at 4 k-points): 8 s on 4 vCPUs (AMD EPYC).", "Our DFT code, r²SCAN DFPT Γ-point phonons, permittivity and Born charges with their ground state (10 atoms, 5×5×5 k-mesh, further k-points of its own for the field's response): 13 s on 16 vCPUs (AMD EPYC).", "pydefect, finite-size charge corrections, 14 runs: 2 to 5 s each on 4 vCPUs, summing to 43 s.", "Its runs, timed or not, include those on the perfect crystal, and the semilocal search for the defect's structures."]}}